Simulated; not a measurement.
{"formula": "KLiSb2S4", "space_group": "Cmcm", "property": "orbital make-up of the electronic states", "method": {"name": "r²SCAN, with Löwdin's projections of the states", "program": "our DFT code", "known_error": "In our tests on 61 crystals, our DFT code and VASP agreed within 0.05 eV on a centre and 1 point on a share nine times in ten, but another choice of orbitals often changes a share by 10 to 60% of itself, and typically moves a centre by 0.1 eV, or by 0.3 for an early metal's d and 0.7 for a metal's p."}, "notes": ["Our DFT code projects the states on free atoms' orbitals, made orthogonal by Löwdin's method, and our own script averages over energy, so counts and shares are approximate.", "A shell's centre is the mean energy of the middle 80% of its filled states, over all its element's atoms, and its marks are the means around their 10% and 90% points. Its count includes its share of the bonds, so a formally empty shell has one too.", "Energies are from the valence-band top, and states are counted down to −17 eV. A shell may have gaps between its marks, so its centre is a mean and needn't be a level. Weight in a distant band can pull a mark far out, and the centre too.", "The shares of the highest filled and the lowest empty state are means over any states that are degenerate with them. Those within 0.3 eV can differ, since a flatter band nearby can outweigh that state.", "The rest of the states lies in shells that aren't named, such as most elements' outer s, or in no orbital, as between the atoms. Most metals' empty p shells aren't projected on, so their neighbours' counts and shares take in part of that weight.", "These states are calculated without spin–orbit coupling, which would split Sb 5p.", "The remaining notes are on the crystal's structure and ground state.", "With spin–orbit coupling a gap in r²SCAN is usually too narrow, so it needn't be nearer the real one than the gap without."], "caution": "The crystal's structure or ground state is in some doubt; see the notes after the results.", "structure": {"cell": {"a": 4.003, "b": 13.42, "c": 14.034}, "sites": [["K", "4c", 0, 0.1056, 0.25], ["Li", "4c", 0, 0.8359, 0.25], ["Sb", "8f", 0, 0.3665, 0.0624], ["S", "4a", 0, 0, 0], ["S", "4c", 0, 0.4252, 0.25], ["S", "8f", 0, 0.2633, 0.6081]], "relaxed_in": "r²SCAN", "starting_structure": "a calculated one from the Alexandria database"}, "values": {"filled_shells": {"K 3p": {"electrons_per_atom": 6.0, "centre_eV": -13.91, "lower_mark_eV": -14.1, "upper_mark_eV": -13.6}, "Sb 5s": {"electrons_per_atom": 1.9, "centre_eV": -8.49, "lower_mark_eV": -13.1, "upper_mark_eV": -1.1}, "Sb 5p": {"electrons_per_atom": 2.3, "centre_eV": null, "lower_mark_eV": null, "upper_mark_eV": -2.6}, "S 3p": {"electrons_per_atom": 4.8, "centre_eV": -2.9, "lower_mark_eV": -5.7, "upper_mark_eV": -1.3}}, "shares_within_0.3_eV_of_the_valence_band_top_percent": {"S 3p": 69, "Sb 5s": 23, "Sb 5p": 4, "the rest": 4}, "shares_within_0.3_eV_of_the_conduction_band_bottom_percent": {"Sb 5p": 65, "S 3p": 16, "Sb 5s": 3, "the rest": 16}, "shares_of_the_highest_filled_state_percent": {"S 3p": 71, "Sb 5s": 24, "Sb 5p": 2, "the rest": 3}, "shares_of_the_lowest_empty_state_percent": {"Sb 5p": 69, "S 3p": 11, "Sb 5s": 3, "the rest": 17}}, "ground_state": {"method": "r²SCAN", "program": "our DFT code", "energy_above_hull_meV_per_atom": 71, "magnetic_order": "none"}, "notes_on_the_results": {"notes": ["Part of Sb 5p lies far down, among the s bands, which pull its lower mark down to −12.6 eV, and can pull its centre too, which comes out at −5.10 eV, so neither is given as a value.", "The highest energy at which K 3p holds most of the states is −13.68 eV, with no empty range between that and the next filled states.", "The remaining notes are on the crystal's structure and ground state.", "In r²SCAN, a gap as narrow as this crystal's is often half the real one, or less."]}, "run_times": {"this_property": ["Our DFT code, r²SCAN single point with density of states (16 atoms, 192 k-points, 900-point k-mesh for the density of states): 63 s on 16 vCPUs (Intel Xeon)."]}}